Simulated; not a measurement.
{"formula": "Mn2VAl", "space_group": "Fm-3m", "property": "the formation energy and the cohesive energy", "method": {"name": "the RPA on formation and cohesion, starting from the crystal as relaxed in r²SCAN", "program": "VASP 6.6.1", "as_run": ["VASP calculated the energy by the RPA, with exact exchange, on r²SCAN's orbitals, for the structure that r²SCAN relaxed, and moved no atom."], "by_quantity": ["formation energy: RPA; from α-Mn"], "in_general": "Exact exchange plus correlation in the random-phase approximation (RPA), on r²SCAN's orbitals, for the relaxed crystal, its elements and most free atoms, without vibrations. It takes metals and magnets. In our tests it missed 41 measured formation enthalpies by 0.05 eV per atom on average, and r²SCAN by 0.07. Twelve light insulators' cohesive energies were 0.1 to 0.4 eV per atom below the measurements in Goldzak et al. (2022). VASP gives the exchange and correlation energies. In a second check, our DFT code repeats them for the crystal and most elements, but no free atom. Our own scripts combine and extrapolate runs with several cutoffs, k-meshes, boxes and frozen cores.", "caveats": ["In our two tests on magnetic alloys the RPA was no surer than r²SCAN: both came within 0.02 eV per atom of CoPt's measured formation enthalpy, and bound FePt about 0.1 too strongly.", "The error is judged from the changes with the k-mesh and from tests against a second program. It leaves out the RPA's own error.", "The RPA's orbitals, r²SCAN's and not PBEsol's, were chosen here partly because they matched measured energies and volumes slightly better, in tests that may have included this crystal."]}, "notes": ["VASP calculated the energy by the RPA, with exact exchange, on r²SCAN's orbitals, for the structure that r²SCAN relaxed, and moved no atom.", "In our two tests on magnetic alloys the RPA was no surer than r²SCAN: both came within 0.02 eV per atom of CoPt's measured formation enthalpy, and bound FePt about 0.1 too strongly.", "Each code has its own such shift, which cancels in a formation energy as far as the atoms keep their elements' moments.", "The exact exchange has a correction for the frozen outer core of Al, from separate runs with and without those shells in the valence.", "The error is judged from the changes with the k-mesh and from tests against a second program. It leaves out the RPA's own error. The calculations went as far as 125 k-points for Mn₂VAl, with reduced cutoffs on the finest mesh."], "structure": {"cell": {"a": 6.055}, "sites": [["Mn", "8c", 0.25, 0.25, 0.25], ["V", "4a", 0, 0, 0], ["Al", "4b", 0.5, 0.5, 0.5]], "relaxed_in": "r²SCAN", "starting_structure": "a calculated one from the Materials Project"}, "values": {"formation_energy_by_the_RPA_in_eV_per_atom": "-0.24 (from α-Mn)", "cohesive_energy_by_the_RPA_in_eV_per_atom": null}, "notes_on_the_results": {"notes": ["Formation energy by the RPA: −0.24 ± 0.06 eV per atom, from α-Mn (space group I-43m), bcc V (space group Im-3m) and fcc Al (space group Fm-3m), whose energies were found beforehand. That form of Mn is over our size limit for this set-up of the RPA, so its energy is taken as that of antiferromagnetic γ-Mn (space group I4/mmm), less the 64 meV per atom by which PBE puts that above it. r²SCAN makes the moments of metallic Mn too large, so the magnetic part of its energy is the RPA's on PBEsol's orbitals, which in VASP lowers the metal's energy by 0.03 eV for each Mn atom. Solid V and Al are as r²SCAN+rVV10 relaxed them, and Mn as PBE did.", "r²SCAN itself gives a formation energy of −0.359 eV per atom, from antiferromagnetic δ-Mn (space group Im-3m, lower in r²SCAN than its usual form). From the RPA's forms of the elements it would give about −0.41.", "There is no cohesive energy by the RPA, since this set-up has no energy for a free atom of V. r²SCAN itself gives a cohesive energy of 4.04 eV per atom.", "Mn₂VAl was run with spin, in the magnetic order that it was relaxed in, and r²SCAN's orbitals give it up to 3.2 μB on an atom.", "The energy of Mn₂VAl is lowered by an estimated 0.01 eV per atom, in step with its pure elements' when their magnetism is taken from PBEsol's orbitals, which give truer moments."], "on_the_method": {"uncertainty_of_the_calculation": {"formation energy": "0.06 eV per atom"}}}, "run_times": {"this_calculation": ["Choice of k-meshes: 2 s on 4 vCPUs (AMD EPYC).", "VASP, r²SCAN ground state, 2 runs (4 atoms, spin-polarised): 20 s (3×3×3 k-mesh) and 2.6 min (18×18×18 k-mesh) on 16 vCPUs.", "VASP, RPA@r²SCAN total energy with its ground state (4 atoms, 3×3×3 k-mesh, 460 eV cutoff, all bands, 307 eV response cutoff, spin-polarised): 8.2 min on 32 vCPUs (Intel Xeon).", "VASP, EXX@r²SCAN energy with its ground state, 2 runs (4 atoms, 3×3×3 k-mesh, spin-polarised): 44 s to 12 min each on 16 vCPUs.", "VASP, RPA@r²SCAN total energy at reduced cutoffs with its ground state, 2 runs (4 atoms, 380 eV cutoff, bands to 220 eV, 150 eV response cutoff, spin-polarised): 87 s (3×3×3 k-mesh) and 5.2 min (4×4×4 k-mesh) on 16 vCPUs (AMD EPYC).", "VASP, RPA@r²SCAN total energy at reduced cutoffs with its ground state (4 atoms, 5×5×5 k-mesh, 380 eV cutoff, bands to 220 eV, 150 eV response cutoff, spin-polarised): 5.4 min on 32 vCPUs (AMD EPYC).", "Together these used 13 vCPU-hours."]}}